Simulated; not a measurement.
{"material": "monolayer ZrNCl on Sc(0001)", "family": "contacts to monolayer semiconductors", "design": {"channel": "ZrNCl", "contact": "Sc", "face": null}, "system": "monolayer ZrNCl on Sc(0001)", "channel": "ZrNCl", "contact": "Sc", "contact_structure": "hcp", "contact_face": "(0001)", "method": "One unstrained sheet on a slab of the contact, relaxed in r²SCAN+rVV10 by our DFT code, with 0.1 eV of Gaussian smearing, from a structure that the learned potential PET-MAD had chosen and relaxed. The free sheet's HSE06 band edges, with spin–orbit shifts from r²SCAN in VASP, are placed by the electrostatic potential at the sheet's innermost atoms. The values are the cells' weighted mean.", "check_against_measurements": {"summary": "Against published spectra of 18 monolayers on clean conductors (such as those of Bruix et al.), hole barriers were 0.20 eV off (root mean square, and 0.64 at worst), and the change from one channel to another 0.13 eV off, while three monolayer transistors' electron barriers (Xing et al. and Liu et al.) were 0.16 to 0.63 eV under the calculated ones. The change from one contact to another is much less sure: in those spectra it was 0.23 eV off, no better than predicting no change (0.20), and in devices, mostly of thicker flakes that were calculated as one sheet, it was 0.34 eV off against 0.42, a gain that rests on one laboratory's series, with only 5 of 14 large calculated changes measured at half their size or more. One more measured contact gave no result, as its relaxation didn't settle. A later comparison, with one spectrum each of MoSSe, WSSe, PtTe₂, phosphorene, arsenene and PbI₂ (such as that of Sakano et al.), was worse: their hole barriers were 0.38 eV off (0.73 for phosphorene), and a change of channel 0.41 eV, against 0.73 for predicting none. Beyond those, only the dichalcogenides of Mo and W, PtSe₂, InSe and GaSe were compared. The other properties, the metallic compounds and most of the other contacts weren't.", "properties": {"electron barrier": {"bar": "missed, with an error of 0.23 eV in a change of contact in spectra, against 0.20 for predicting no change, though it met the bar in devices and, over all the spectra, for a change of channel", "least_change_taken_as_resolved": "0.45 eV"}, "hole barrier": {"bar": "missed, with an error of 0.23 eV in a change of contact in spectra, against 0.20 for predicting no change, though it met the bar in devices and, over all the spectra, for a change of channel", "least_change_taken_as_resolved": "0.45 eV"}}, "failed": {"a barrier's change between two contacts, against spectra": "an error in a change of 0.23 eV, against a bar of 0.40 and 0.20 for predicting no change, though it beat that against devices"}}, "limits": "This is an ideal, clean and static contact to an undoped sheet, unlike a metal that is evaporated straight onto one. The free sheet's edges are moved rigidly, which leaves out the contact's screening of the gap and the mixing of their states. Barriers read from transistors can be far lower. Only pure Fe, Co and Ni have spin, and no charge density wave is looked for, though a contact's free top layer can relax into one. The sheet can shift one thin slab's work function by up to about 0.3 eV.", "caution": "Some of these results are doubtful; see the notes after them.", "definitions": "The electron barrier is the sheet's conduction edge less the Fermi level, and the hole barrier the Fermi level less its valence edge. The spacing is between the two facing planes of atoms. The work of separation parts the two without letting either relax.", "free_sheet": {"structure": "β", "lattice_A": [3.604, 3.604], "ionisation_energy_eV": 7.379, "electron_affinity_eV": 4.498}, "values": {"electron_barrier_eV": -0.434, "hole_barrier_eV": 3.316, "work_function_of_slab_underside_eV": 3.683, "vacuum_level_change_on_adding_sheet_eV": 0.602, "rigid_work_of_separation_J_per_m2": 1.934, "spacing_between_outer_planes_A": 2.302}, "cells": [{"contact_thickness": "4 planes", "contact_strains": [-0.0038, -0.0038], "area_A2": 179.94, "weight": 0.5, "values": {"electron_barrier_eV": -0.433, "hole_barrier_eV": 3.314, "work_function_of_slab_underside_eV": 3.692, "vacuum_level_change_on_adding_sheet_eV": 0.595, "rigid_work_of_separation_J_per_m2": 1.921, "spacing_between_outer_planes_A": 2.304}, "largest_force_eV_per_A": 0.01, "structure_from_learned_potential": {"cell_A": [[14.415, 0.0, 0.0], [-7.207, 12.483, 0.0], [0.0, 0.0, 30.439]], "symbols": ["Zr", "Zr", "N", "N", "Cl", "Cl", "Zr", "Zr", "N", "N", "Cl", "Cl", "Zr", "Zr", "N", "N", "Cl", "Cl", "Zr", "Zr", "N", "N", "Cl", "Cl", "Zr", "Zr", "N", "N", "Cl", "Cl", "Zr", "Zr", "N", "N", "Cl", "Cl", "Zr", "Zr", "N", "N", "Cl", "Cl", "Zr", "Zr", "N", "N", "Cl", "Cl", "Zr", "Zr", "N", "N", "Cl", "Cl", "Zr", "Zr", "N", "N", "Cl", "Cl", "Zr", "Zr", "N", "N", "Cl", "Cl", "Zr", "Zr", "N", "N", "Cl", "Cl", "Zr", "Zr", "N", "N", "Cl", "Cl", "Zr", "Zr", "N", "N", "Cl", "Cl", "Zr", "Zr", "N", "N", "Cl", "Cl", "Zr", "Zr", "N", "N", "Cl", "Cl", "Sc", "Sc", "Sc", "Sc", "Sc", "Sc", "Sc", "Sc", "Sc", "Sc", "Sc", "Sc", "Sc", "Sc", "Sc", "Sc", "Sc", "Sc", "Sc", "Sc", "Sc", "Sc", "Sc", "Sc", "Sc", "Sc", "Sc", "Sc", "Sc", "Sc", "Sc", "Sc", "Sc", "Sc", "Sc", "Sc", "Sc", "Sc", "Sc", "Sc", "Sc", "Sc", "Sc", "Sc", "Sc", "Sc", "Sc", "Sc", "Sc", "Sc", "Sc", "Sc", "Sc", "Sc", "Sc", "Sc", "Sc", "Sc", "Sc", "Sc", "Sc", "Sc", "Sc", "Sc", "Sc", "Sc", "Sc", "Sc", "Sc", "Sc", "Sc", "Sc", "Sc", "Sc", "Sc", "Sc"], "positions_A": [[0.453, 0.05, 21.625], [2.259, 1.072, 19.055], [0.439, 0.048, 19.381], [2.257, 1.08, 21.166], [0.462, 2.137, 23.425], [0.556, 2.026, 16.83], [-1.314, 3.172, 21.622], [0.486, 4.219, 19.044], [-1.295, 3.166, 19.367], [0.485, 4.223, 21.156], [-1.325, 5.26, 23.425], [-1.358, 5.115, 16.848], [-3.129, 6.293, 21.625], [-1.36, 7.357, 19.054], [-3.135, 6.27, 19.372], [-1.351, 7.356, 21.166], [-3.138, 8.386, 23.433], [-3.149, 8.393, 17.09], [-4.942, 9.425, 21.635], [-3.153, 10.474, 19.057], [-4.944, 9.424, 19.424], [-3.144, 10.48, 21.174], [-4.956, 11.503, 23.434], [-4.952, 11.499, 17.088], [4.072, 0.075, 21.626], [5.876, 1.133, 19.06], [4.091, 0.08, 19.372], [5.866, 1.135, 21.175], [4.052, 2.153, 23.426], [4.21, 2.194, 16.845], [2.272, 3.173, 21.612], [4.054, 4.242, 19.044], [2.279, 3.14, 19.36], [4.052, 4.239, 21.157], [2.26, 5.259, 23.42], [2.265, 5.26, 17.122], [0.454, 6.301, 21.612], [2.251, 7.321, 19.044], [0.423, 6.307, 19.36], [2.256, 7.321, 21.157], [0.456, 8.377, 23.425], [0.312, 8.35, 16.82], [-1.343, 9.437, 21.625], [0.453, 10.484, 19.06], [-1.339, 9.444, 19.379], [0.459, 10.476, 21.176], [-1.349, 11.517, 23.435], [-1.323, 11.481, 16.93], [7.664, 0.077, 21.637], [9.469, 1.104, 19.064], [7.656, 0.077, 19.408], [9.469, 1.104, 21.182], [7.663, 2.149, 23.439], [7.68, 2.17, 17.09], [5.866, 3.209, 21.623], [7.689, 4.22, 19.06], [5.857, 3.226, 19.367], [7.68, 4.219, 21.176], [5.861, 5.264, 23.426], [5.919, 5.403, 16.823], [4.072, 6.313, 21.614], [5.89, 7.353, 19.056], [4.094, 6.332, 19.361], [5.886, 7.347, 21.168], [4.052, 8.366, 23.426], [3.949, 8.472, 16.847], [2.244, 9.409, 21.622], [4.03, 10.456, 19.06], [2.228, 9.39, 19.366], [4.033, 10.446, 21.174], [2.252, 11.498, 23.439], [2.234, 11.501, 17.091], [11.263, 0.051, 21.636], [13.058, 1.083, 19.059], [11.262, 0.042, 19.407], [13.063, 1.092, 21.175], [11.276, 2.136, 23.439], [11.286, 2.121, 17.09], [9.488, 3.183, 21.637], [11.297, 4.198, 19.061], [9.491, 3.188, 19.408], [11.305, 4.205, 21.174], [9.485, 5.258, 23.434], [9.447, 5.265, 16.926], [7.685, 6.303, 21.626], [9.486, 7.347, 19.058], [7.689, 6.291, 19.38], [9.488, 7.336, 21.174], [7.668, 8.372, 23.434], [7.674, 8.387, 17.092], [5.853, 9.424, 21.626], [7.663, 10.448, 19.059], [5.834, 9.434, 19.374], [7.654, 10.452, 21.175], [5.85, 11.489, 23.434], [5.874, 11.53, 16.927], [-4.229, 11.184, 14.561], [-3.755, 7.918, 14.56], [-1.121, 9.868, 14.633], [1.562, 11.812, 14.553], [-0.744, 6.576, 14.614], [1.914, 8.529, 14.618], [4.572, 10.49, 14.655], [-0.382, 3.303, 14.618], [2.271, 5.255, 14.508], [4.924, 7.206, 14.616], [7.593, 9.138, 14.558], [-0.027, 0.007, 14.628], [2.639, 1.98, 14.615], [5.286, 3.93, 14.618], [7.966, 5.884, 14.63], [5.656, 0.647, 14.655], [8.305, 2.592, 14.552], [11.007, 4.626, 14.657], [11.365, 1.36, 14.556], [-2.276, 11.388, 12.152], [-1.897, 8.103, 12.152], [0.759, 10.074, 12.152], [3.414, 12.045, 12.152], [1.138, 6.789, 12.152], [3.793, 8.76, 12.152], [6.449, 10.731, 12.152], [1.517, 3.504, 12.152], [4.173, 5.475, 12.152], [6.828, 7.446, 12.152], [-4.931, 9.417, 12.152], [1.897, 0.219, 12.152], [4.552, 2.19, 12.152], [7.207, 4.161, 12.152], [9.863, 6.132, 12.152], [7.587, 0.876, 12.152], [10.242, 2.847, 12.152], [-1.517, 4.818, 12.152], [13.277, 1.533, 12.152], [-4.173, 11.169, 9.531], [-3.793, 7.884, 9.531], [-1.138, 9.855, 9.531], [1.517, 11.826, 9.531], [-0.759, 6.57, 9.531], [1.897, 8.541, 9.531], [4.552, 10.512, 9.531], [-0.379, 3.285, 9.531], [2.276, 5.256, 9.531], [4.931, 7.227, 9.531], [7.587, 9.198, 9.531], [0.0, 0.0, 9.531], [2.655, 1.971, 9.531], [5.311, 3.942, 9.531], [7.966, 5.913, 9.531], [5.69, 0.657, 9.531], [8.345, 2.628, 9.531], [11.001, 4.599, 9.531], [11.38, 1.314, 9.531], [-2.276, 11.388, 7.0], [-1.897, 8.103, 7.0], [0.759, 10.074, 7.0], [3.414, 12.045, 7.0], [1.138, 6.789, 7.0], [3.793, 8.76, 7.0], [6.449, 10.731, 7.0], [1.517, 3.504, 7.0], [4.173, 5.475, 7.0], [6.828, 7.446, 7.0], [-4.931, 9.417, 7.0], [1.897, 0.219, 7.0], [4.552, 2.19, 7.0], [7.207, 4.161, 7.0], [9.863, 6.132, 7.0], [7.587, 0.876, 7.0], [10.242, 2.847, 7.0], [-1.517, 4.818, 7.0], [13.277, 1.533, 7.0]]}, "structure_after_dft": {"cell_A": [[14.415, 0.0, 0.0], [-7.207, 12.483, 0.0], [0.0, 0.0, 30.439]], "symbols": ["Zr", "Zr", "N", "N", "Cl", "Cl", "Zr", "Zr", "N", "N", "Cl", "Cl", "Zr", "Zr", "N", "N", "Cl", "Cl", "Zr", "Zr", "N", "N", "Cl", "Cl", "Zr", "Zr", "N", "N", "Cl", "Cl", "Zr", "Zr", "N", "N", "Cl", "Cl", "Zr", "Zr", "N", "N", "Cl", "Cl", "Zr", "Zr", "N", "N", "Cl", "Cl", "Zr", "Zr", "N", "N", "Cl", "Cl", "Zr", "Zr", "N", "N", "Cl", "Cl", "Zr", "Zr", "N", "N", "Cl", "Cl", "Zr", "Zr", "N", "N", "Cl", "Cl", "Zr", "Zr", "N", "N", "Cl", "Cl", "Zr", "Zr", "N", "N", "Cl", "Cl", "Zr", "Zr", "N", "N", "Cl", "Cl", "Zr", "Zr", "N", "N", "Cl", "Cl", "Sc", "Sc", "Sc", "Sc", "Sc", "Sc", "Sc", "Sc", "Sc", "Sc", "Sc", "Sc", "Sc", "Sc", "Sc", "Sc", "Sc", "Sc", "Sc", "Sc", "Sc", "Sc", "Sc", "Sc", "Sc", "Sc", "Sc", "Sc", "Sc", "Sc", "Sc", "Sc", "Sc", "Sc", "Sc", "Sc", "Sc", "Sc", "Sc", "Sc", "Sc", "Sc", "Sc", "Sc", "Sc", "Sc", "Sc", "Sc", "Sc", "Sc", "Sc", "Sc", "Sc", "Sc", "Sc", "Sc", "Sc", "Sc", "Sc", "Sc", "Sc", "Sc", "Sc", "Sc", "Sc", "Sc", "Sc", "Sc", "Sc", "Sc", "Sc", "Sc", "Sc", "Sc", "Sc", "Sc"], "positions_A": [[0.462, 0.05, 21.616], [2.259, 1.085, 19.101], [0.451, 0.053, 19.378], [2.261, 1.104, 21.189], [0.467, 2.142, 23.423], [0.592, 2.02, 16.785], [-1.332, 3.17, 21.617], [0.478, 4.223, 19.098], [-1.313, 3.17, 19.364], [0.46, 4.215, 21.184], [-1.326, 5.263, 23.423], [-1.358, 5.101, 16.789], [-3.131, 6.301, 21.616], [-1.348, 7.357, 19.102], [-3.129, 6.285, 19.366], [-1.331, 7.346, 21.189], [-3.137, 8.386, 23.422], [-3.122, 8.408, 17.029], [-4.941, 9.423, 21.613], [-3.148, 10.473, 19.094], [-4.941, 9.423, 19.404], [-3.138, 10.478, 21.189], [-4.946, 11.503, 23.422], [-4.973, 11.505, 17.027], [4.065, 0.068, 21.616], [5.876, 1.118, 19.102], [4.078, 0.078, 19.365], [5.861, 1.116, 21.191], [4.061, 2.15, 23.423], [4.218, 2.201, 16.792], [2.269, 3.183, 21.611], [4.059, 4.232, 19.098], [2.274, 3.16, 19.367], [4.075, 4.221, 21.184], [2.266, 5.262, 23.416], [2.266, 5.262, 17.085], [0.465, 6.299, 21.611], [2.261, 7.329, 19.098], [0.442, 6.306, 19.366], [2.263, 7.349, 21.184], [0.465, 8.38, 23.423], [0.299, 8.332, 16.78], [-1.344, 9.43, 21.616], [0.461, 10.48, 19.102], [-1.336, 9.438, 19.378], [0.456, 10.467, 21.194], [-1.343, 11.514, 23.426], [-1.313, 11.489, 16.91], [7.669, 0.069, 21.623], [9.473, 1.101, 19.101], [7.666, 0.07, 19.401], [9.474, 1.101, 21.201], [7.67, 2.146, 23.429], [7.654, 2.132, 17.032], [5.877, 3.192, 21.617], [7.687, 4.217, 19.102], [5.867, 3.208, 19.364], [7.679, 4.227, 21.194], [5.867, 5.263, 23.423], [5.913, 5.429, 16.783], [4.065, 6.303, 21.611], [5.888, 7.344, 19.102], [4.083, 6.32, 19.366], [5.87, 7.336, 21.189], [4.064, 8.373, 23.423], [3.942, 8.481, 16.786], [2.254, 9.424, 21.617], [4.05, 10.46, 19.102], [2.244, 9.407, 19.363], [4.059, 10.448, 21.191], [2.262, 11.499, 23.429], [2.283, 11.493, 17.035], [11.269, 0.054, 21.622], [13.065, 1.09, 19.101], [11.27, 0.051, 19.401], [13.078, 1.092, 21.194], [11.281, 2.14, 23.429], [11.275, 2.161, 17.032], [9.482, 3.179, 21.623], [11.287, 4.207, 19.102], [9.484, 3.182, 19.401], [11.293, 4.221, 21.191], [9.485, 5.262, 23.426], [9.453, 5.246, 16.91], [7.682, 6.305, 21.616], [9.486, 7.346, 19.095], [7.685, 6.294, 19.378], [9.485, 7.334, 21.189], [7.674, 8.379, 23.422], [7.684, 8.355, 17.03], [5.865, 9.417, 21.616], [7.668, 10.45, 19.094], [5.85, 9.423, 19.365], [7.659, 10.457, 21.189], [5.864, 11.494, 23.426], [5.868, 11.533, 16.91], [-4.199, 11.175, 14.562], [-3.776, 7.904, 14.561], [-1.115, 9.862, 14.67], [1.537, 11.822, 14.564], [-0.745, 6.58, 14.626], [1.921, 8.534, 14.631], [4.566, 10.489, 14.675], [-0.386, 3.311, 14.63], [2.276, 5.256, 14.519], [4.931, 7.211, 14.627], [7.595, 9.173, 14.56], [-0.016, 0.017, 14.67], [2.64, 1.979, 14.625], [5.291, 3.925, 14.631], [7.959, 5.89, 14.669], [5.662, 0.656, 14.675], [8.331, 2.613, 14.565], [11.013, 4.624, 14.677], [11.374, 1.334, 14.565], [-2.276, 11.388, 12.156], [-1.897, 8.103, 12.156], [0.759, 10.074, 12.156], [3.414, 12.045, 12.156], [1.138, 6.789, 12.156], [3.793, 8.76, 12.156], [6.449, 10.731, 12.156], [1.517, 3.504, 12.156], [4.173, 5.475, 12.156], [6.828, 7.446, 12.156], [-4.931, 9.417, 12.156], [1.897, 0.219, 12.156], [4.552, 2.19, 12.156], [7.207, 4.161, 12.156], [9.863, 6.132, 12.156], [7.587, 0.876, 12.156], [10.242, 2.847, 12.156], [-1.517, 4.818, 12.156], [13.277, 1.533, 12.156], [-4.173, 11.169, 9.525], [-3.793, 7.884, 9.525], [-1.138, 9.855, 9.525], [1.517, 11.826, 9.525], [-0.759, 6.57, 9.525], [1.897, 8.541, 9.525], [4.552, 10.512, 9.525], [-0.379, 3.285, 9.525], [2.276, 5.256, 9.525], [4.931, 7.227, 9.525], [7.587, 9.198, 9.525], [0.0, 0.0, 9.525], [2.655, 1.971, 9.525], [5.311, 3.942, 9.525], [7.966, 5.913, 9.525], [5.69, 0.657, 9.525], [8.345, 2.628, 9.525], [11.001, 4.599, 9.525], [11.38, 1.314, 9.525], [-2.276, 11.388, 6.982], [-1.897, 8.103, 6.982], [0.759, 10.074, 6.982], [3.414, 12.045, 6.982], [1.138, 6.789, 6.982], [3.793, 8.76, 6.982], [6.449, 10.731, 6.982], [1.517, 3.504, 6.982], [4.173, 5.475, 6.982], [6.828, 7.446, 6.982], [-4.931, 9.417, 6.982], [1.897, 0.219, 6.982], [4.552, 2.19, 6.982], [7.207, 4.161, 6.982], [9.863, 6.132, 6.982], [7.587, 0.876, 6.982], [10.242, 2.847, 6.982], [-1.517, 4.818, 6.982], [13.277, 1.533, 6.982]]}}, {"contact_thickness": "5 planes", "contact_strains": [-0.0038, -0.0038], "area_A2": 179.94, "weight": 0.5, "values": {"electron_barrier_eV": -0.436, "hole_barrier_eV": 3.317, "work_function_of_slab_underside_eV": 3.675, "vacuum_level_change_on_adding_sheet_eV": 0.609, "rigid_work_of_separation_J_per_m2": 1.948, "spacing_between_outer_planes_A": 2.301}, "largest_force_eV_per_A": 0.011, "structure_from_learned_potential": {"cell_A": [[14.415, 0.0, 0.0], [-7.207, 12.483, 0.0], [0.0, 0.0, 33.099]], "symbols": ["Zr", "Zr", "N", "N", "Cl", "Cl", "Zr", "Zr", "N", "N", "Cl", "Cl", "Zr", "Zr", "N", "N", "Cl", "Cl", "Zr", "Zr", "N", "N", "Cl", "Cl", "Zr", "Zr", "N", "N", "Cl", "Cl", "Zr", "Zr", "N", "N", "Cl", "Cl", "Zr", "Zr", "N", "N", "Cl", "Cl", "Zr", "Zr", "N", "N", "Cl", "Cl", "Zr", "Zr", "N", "N", "Cl", "Cl", "Zr", "Zr", "N", "N", "Cl", "Cl", "Zr", "Zr", "N", "N", "Cl", "Cl", "Zr", "Zr", "N", "N", "Cl", "Cl", "Zr", "Zr", "N", "N", "Cl", "Cl", "Zr", "Zr", "N", "N", "Cl", "Cl", "Zr", "Zr", "N", "N", "Cl", "Cl", "Zr", "Zr", "N", "N", "Cl", "Cl", "Sc", "Sc", "Sc", "Sc", "Sc", "Sc", "Sc", "Sc", "Sc", "Sc", "Sc", "Sc", "Sc", "Sc", "Sc", "Sc", "Sc", "Sc", "Sc", "Sc", "Sc", "Sc", "Sc", "Sc", "Sc", "Sc", "Sc", "Sc", "Sc", "Sc", "Sc", "Sc", "Sc", "Sc", "Sc", "Sc", "Sc", "Sc", "Sc", "Sc", "Sc", "Sc", "Sc", "Sc", "Sc", "Sc", "Sc", "Sc", "Sc", "Sc", "Sc", "Sc", "Sc", "Sc", "Sc", "Sc", "Sc", "Sc", "Sc", "Sc", "Sc", "Sc", "Sc", "Sc", "Sc", "Sc", "Sc", "Sc", "Sc", "Sc", "Sc", "Sc", "Sc", "Sc", "Sc", "Sc", "Sc", "Sc", "Sc", "Sc", "Sc", "Sc", "Sc", "Sc", "Sc", "Sc", "Sc", "Sc", "Sc", "Sc", "Sc", "Sc", "Sc", "Sc", "Sc"], "positions_A": [[0.453, 0.053, 24.284], [2.259, 1.075, 21.714], [0.439, 0.051, 22.04], [2.257, 1.083, 23.826], [0.462, 2.14, 26.084], [0.559, 2.028, 19.485], [-1.313, 3.175, 24.281], [0.486, 4.221, 21.702], [-1.295, 3.168, 22.026], [0.485, 4.225, 23.815], [-1.324, 5.262, 26.084], [-1.358, 5.118, 19.508], [-3.129, 6.296, 24.285], [-1.36, 7.36, 21.713], [-3.135, 6.273, 22.032], [-1.35, 7.358, 23.826], [-3.138, 8.389, 26.092], [-3.148, 8.396, 19.749], [-4.942, 9.427, 24.294], [-3.153, 10.476, 21.717], [-4.944, 9.426, 22.083], [-3.144, 10.482, 23.833], [-4.956, 11.506, 26.093], [-4.952, 11.5, 19.748], [4.073, 0.078, 24.285], [5.876, 1.136, 21.72], [4.091, 0.082, 22.032], [5.866, 1.139, 23.834], [4.052, 2.156, 26.085], [4.21, 2.195, 19.504], [2.272, 3.175, 24.271], [4.054, 4.244, 21.703], [2.279, 3.142, 22.019], [4.052, 4.241, 23.816], [2.26, 5.262, 26.079], [2.266, 5.262, 19.78], [0.455, 6.304, 24.271], [2.252, 7.324, 21.703], [0.423, 6.31, 22.018], [2.257, 7.323, 23.815], [0.457, 8.379, 26.084], [0.312, 8.352, 19.479], [-1.342, 9.44, 24.284], [0.453, 10.487, 21.719], [-1.338, 9.447, 22.038], [0.46, 10.478, 23.835], [-1.349, 11.52, 26.094], [-1.323, 11.483, 19.588], [7.664, 0.08, 24.297], [9.469, 1.106, 21.723], [7.656, 0.08, 22.068], [9.469, 1.106, 23.842], [7.662, 2.152, 26.099], [7.68, 2.172, 19.75], [5.866, 3.212, 24.282], [7.69, 4.223, 21.72], [5.858, 3.229, 22.026], [7.68, 4.222, 23.836], [5.861, 5.267, 26.085], [5.92, 5.404, 19.481], [4.072, 6.316, 24.272], [5.89, 7.356, 21.715], [4.094, 6.334, 22.019], [5.886, 7.35, 23.827], [4.052, 8.369, 26.085], [3.95, 8.473, 19.505], [2.244, 9.411, 24.281], [4.03, 10.458, 21.72], [2.228, 9.392, 22.024], [4.033, 10.449, 23.833], [2.251, 11.5, 26.098], [2.235, 11.504, 19.751], [11.263, 0.054, 24.296], [13.058, 1.086, 21.718], [11.262, 0.044, 22.067], [13.063, 1.095, 23.835], [11.276, 2.139, 26.099], [11.286, 2.124, 19.749], [9.488, 3.186, 24.297], [11.297, 4.2, 21.72], [9.492, 3.19, 22.068], [11.305, 4.208, 23.834], [9.485, 5.26, 26.094], [9.449, 5.268, 19.585], [7.685, 6.306, 24.285], [9.486, 7.35, 21.717], [7.689, 6.294, 22.039], [9.488, 7.339, 23.834], [7.668, 8.375, 26.093], [7.674, 8.39, 19.752], [5.853, 9.426, 24.286], [7.663, 10.45, 21.718], [5.834, 9.437, 22.033], [7.654, 10.454, 23.835], [5.85, 11.491, 26.094], [5.873, 11.533, 19.586], [-4.229, 11.185, 17.219], [-3.756, 7.918, 17.218], [-1.121, 9.869, 17.291], [1.562, 11.813, 17.212], [-0.744, 6.577, 17.272], [1.914, 8.53, 17.276], [4.572, 10.49, 17.314], [-0.383, 3.304, 17.276], [2.271, 5.256, 17.167], [4.924, 7.206, 17.274], [7.593, 9.139, 17.217], [-0.027, 0.008, 17.286], [2.638, 1.981, 17.273], [5.286, 3.931, 17.276], [7.966, 5.885, 17.289], [5.656, 0.647, 17.313], [8.305, 2.592, 17.21], [11.007, 4.627, 17.316], [11.365, 1.361, 17.215], [-2.276, 11.388, 14.808], [-1.897, 8.103, 14.808], [0.759, 10.074, 14.808], [3.414, 12.045, 14.808], [1.138, 6.789, 14.808], [3.793, 8.76, 14.808], [6.449, 10.731, 14.808], [1.517, 3.504, 14.808], [4.173, 5.475, 14.808], [6.828, 7.446, 14.808], [-4.931, 9.417, 14.808], [1.897, 0.219, 14.808], [4.552, 2.19, 14.808], [7.207, 4.161, 14.808], [9.863, 6.132, 14.808], [7.587, 0.876, 14.808], [10.242, 2.847, 14.808], [-1.517, 4.818, 14.808], [13.277, 1.533, 14.808], [-4.173, 11.169, 12.158], [-3.793, 7.884, 12.158], [-1.138, 9.855, 12.158], [1.517, 11.826, 12.158], [-0.759, 6.57, 12.158], [1.897, 8.541, 12.158], [4.552, 10.512, 12.158], [-0.379, 3.285, 12.158], [2.276, 5.256, 12.158], [4.931, 7.227, 12.158], [7.587, 9.198, 12.158], [0.0, 0.0, 12.158], [2.655, 1.971, 12.158], [5.311, 3.942, 12.158], [7.966, 5.913, 12.158], [5.69, 0.657, 12.158], [8.345, 2.628, 12.158], [11.001, 4.599, 12.158], [11.38, 1.314, 12.158], [-2.276, 11.388, 9.536], [-1.897, 8.103, 9.536], [0.759, 10.074, 9.536], [3.414, 12.045, 9.536], [1.138, 6.789, 9.536], [3.793, 8.76, 9.536], [6.449, 10.731, 9.536], [1.517, 3.504, 9.536], [4.173, 5.475, 9.536], [6.828, 7.446, 9.536], [-4.931, 9.417, 9.536], [1.897, 0.219, 9.536], [4.552, 2.19, 9.536], [7.207, 4.161, 9.536], [9.863, 6.132, 9.536], [7.587, 0.876, 9.536], [10.242, 2.847, 9.536], [-1.517, 4.818, 9.536], [13.277, 1.533, 9.536], [-4.173, 11.169, 7.0], [-3.793, 7.884, 7.0], [-1.138, 9.855, 7.0], [1.517, 11.826, 7.0], [-0.759, 6.57, 7.0], [1.897, 8.541, 7.0], [4.552, 10.512, 7.0], [-0.379, 3.285, 7.0], [2.276, 5.256, 7.0], [4.931, 7.227, 7.0], [7.587, 9.198, 7.0], [0.0, 0.0, 7.0], [2.655, 1.971, 7.0], [5.311, 3.942, 7.0], [7.966, 5.913, 7.0], [5.69, 0.657, 7.0], [8.345, 2.628, 7.0], [11.001, 4.599, 7.0], [11.38, 1.314, 7.0]]}, "structure_after_dft": {"cell_A": [[14.415, 0.0, 0.0], [-7.207, 12.483, 0.0], [0.0, 0.0, 33.099]], "symbols": ["Zr", "Zr", "N", "N", "Cl", "Cl", "Zr", "Zr", "N", "N", "Cl", "Cl", "Zr", "Zr", "N", "N", "Cl", "Cl", "Zr", "Zr", "N", "N", "Cl", "Cl", "Zr", "Zr", "N", "N", "Cl", "Cl", "Zr", "Zr", "N", "N", "Cl", "Cl", "Zr", "Zr", "N", "N", "Cl", "Cl", "Zr", "Zr", "N", "N", "Cl", "Cl", "Zr", "Zr", "N", "N", "Cl", "Cl", "Zr", "Zr", "N", "N", "Cl", "Cl", "Zr", "Zr", "N", "N", "Cl", "Cl", "Zr", "Zr", "N", "N", "Cl", "Cl", "Zr", "Zr", "N", "N", "Cl", "Cl", "Zr", "Zr", "N", "N", "Cl", "Cl", "Zr", "Zr", "N", "N", "Cl", "Cl", "Zr", "Zr", "N", "N", "Cl", "Cl", "Sc", "Sc", "Sc", "Sc", "Sc", "Sc", "Sc", "Sc", "Sc", "Sc", "Sc", "Sc", "Sc", "Sc", "Sc", "Sc", "Sc", "Sc", "Sc", "Sc", "Sc", "Sc", "Sc", "Sc", "Sc", "Sc", "Sc", "Sc", "Sc", "Sc", "Sc", "Sc", "Sc", "Sc", "Sc", "Sc", "Sc", "Sc", "Sc", "Sc", "Sc", "Sc", "Sc", "Sc", "Sc", "Sc", "Sc", "Sc", "Sc", "Sc", "Sc", "Sc", "Sc", "Sc", "Sc", "Sc", "Sc", "Sc", "Sc", "Sc", "Sc", "Sc", "Sc", "Sc", "Sc", "Sc", "Sc", "Sc", "Sc", "Sc", "Sc", "Sc", "Sc", "Sc", "Sc", "Sc", "Sc", "Sc", "Sc", "Sc", "Sc", "Sc", "Sc", "Sc", "Sc", "Sc", "Sc", "Sc", "Sc", "Sc", "Sc", "Sc", "Sc", "Sc", "Sc"], "positions_A": [[0.462, 0.053, 24.259], [2.259, 1.087, 21.745], [0.451, 0.055, 22.02], [2.261, 1.107, 23.832], [0.468, 2.145, 26.066], [0.595, 2.02, 19.422], [-1.331, 3.172, 24.26], [0.478, 4.226, 21.742], [-1.312, 3.172, 22.006], [0.46, 4.218, 23.827], [-1.326, 5.266, 26.066], [-1.357, 5.101, 19.43], [-3.131, 6.303, 24.259], [-1.347, 7.36, 21.745], [-3.128, 6.287, 22.008], [-1.33, 7.348, 23.832], [-3.136, 8.389, 26.065], [-3.123, 8.411, 19.671], [-4.94, 9.426, 24.256], [-3.148, 10.475, 21.738], [-4.94, 9.426, 22.048], [-3.137, 10.48, 23.832], [-4.945, 11.506, 26.065], [-4.972, 11.507, 19.669], [4.066, 0.071, 24.259], [5.877, 1.121, 21.746], [4.078, 0.08, 22.008], [5.862, 1.119, 23.835], [4.062, 2.153, 26.066], [4.221, 2.205, 19.432], [2.269, 3.186, 24.254], [4.06, 4.235, 21.742], [2.274, 3.162, 22.009], [4.076, 4.224, 23.827], [2.267, 5.264, 26.059], [2.267, 5.265, 19.728], [0.466, 6.301, 24.254], [2.262, 7.332, 21.742], [0.442, 6.309, 22.009], [2.264, 7.352, 23.827], [0.465, 8.382, 26.066], [0.296, 8.332, 19.417], [-1.344, 9.433, 24.259], [0.461, 10.483, 21.745], [-1.336, 9.441, 22.02], [0.456, 10.47, 23.838], [-1.342, 11.516, 26.07], [-1.31, 11.491, 19.55], [7.67, 0.072, 24.266], [9.474, 1.103, 21.745], [7.666, 0.072, 22.044], [9.474, 1.104, 23.845], [7.67, 2.149, 26.072], [7.654, 2.134, 19.675], [5.877, 3.195, 24.26], [7.688, 4.219, 21.746], [5.868, 3.211, 22.006], [7.68, 4.23, 23.838], [5.867, 5.266, 26.067], [5.914, 5.435, 19.418], [4.065, 6.306, 24.254], [5.888, 7.346, 21.745], [4.084, 6.322, 22.008], [5.87, 7.338, 23.832], [4.064, 8.375, 26.066], [3.941, 8.484, 19.426], [2.254, 9.426, 24.26], [4.05, 10.463, 21.746], [2.244, 9.409, 22.006], [4.06, 10.451, 23.834], [2.263, 11.502, 26.072], [2.283, 11.496, 19.678], [11.27, 0.056, 24.266], [13.065, 1.092, 21.745], [11.271, 0.054, 22.044], [13.079, 1.094, 23.838], [11.282, 2.142, 26.072], [11.276, 2.164, 19.674], [9.483, 3.182, 24.266], [11.288, 4.21, 21.746], [9.485, 3.184, 22.044], [11.293, 4.224, 23.835], [9.486, 5.264, 26.07], [9.453, 5.247, 19.55], [7.683, 6.308, 24.259], [9.487, 7.348, 21.738], [7.686, 6.296, 22.02], [9.486, 7.336, 23.832], [7.674, 8.381, 26.065], [7.685, 8.359, 19.672], [5.865, 9.42, 24.259], [7.668, 10.453, 21.738], [5.85, 9.425, 22.008], [7.659, 10.46, 23.832], [5.864, 11.496, 26.07], [5.867, 11.536, 19.55], [-4.198, 11.174, 17.206], [-3.778, 7.904, 17.206], [-1.115, 9.861, 17.313], [1.536, 11.823, 17.209], [-0.745, 6.582, 17.269], [1.923, 8.533, 17.274], [4.565, 10.489, 17.317], [-0.386, 3.313, 17.272], [2.276, 5.257, 17.164], [4.933, 7.21, 17.27], [7.596, 9.175, 17.205], [-0.016, 0.018, 17.313], [2.639, 1.978, 17.269], [5.289, 3.924, 17.274], [7.958, 5.89, 17.311], [5.663, 0.658, 17.317], [8.332, 2.614, 17.21], [11.014, 4.622, 17.319], [11.374, 1.332, 17.211], [-2.276, 11.388, 14.805], [-1.897, 8.103, 14.805], [0.759, 10.074, 14.805], [3.414, 12.045, 14.805], [1.138, 6.789, 14.805], [3.793, 8.76, 14.805], [6.449, 10.731, 14.805], [1.517, 3.504, 14.805], [4.173, 5.475, 14.805], [6.828, 7.446, 14.805], [-4.931, 9.417, 14.805], [1.897, 0.219, 14.805], [4.552, 2.19, 14.805], [7.207, 4.161, 14.805], [9.863, 6.132, 14.805], [7.587, 0.876, 14.805], [10.242, 2.847, 14.805], [-1.517, 4.818, 14.805], [13.277, 1.533, 14.805], [-4.173, 11.169, 12.19], [-3.793, 7.884, 12.19], [-1.138, 9.855, 12.19], [1.517, 11.826, 12.19], [-0.759, 6.57, 12.19], [1.897, 8.541, 12.19], [4.552, 10.512, 12.19], [-0.379, 3.285, 12.19], [2.276, 5.256, 12.19], [4.931, 7.227, 12.19], [7.587, 9.198, 12.19], [0.0, 0.0, 12.19], [2.655, 1.971, 12.19], [5.311, 3.942, 12.19], [7.966, 5.913, 12.19], [5.69, 0.657, 12.19], [8.345, 2.628, 12.19], [11.001, 4.599, 12.19], [11.38, 1.314, 12.19], [-2.276, 11.388, 9.566], [-1.897, 8.103, 9.566], [0.759, 10.074, 9.566], [3.414, 12.045, 9.566], [1.138, 6.789, 9.566], [3.793, 8.76, 9.566], [6.449, 10.731, 9.566], [1.517, 3.504, 9.566], [4.173, 5.475, 9.566], [6.828, 7.446, 9.566], [-4.931, 9.417, 9.566], [1.897, 0.219, 9.566], [4.552, 2.19, 9.566], [7.207, 4.161, 9.566], [9.863, 6.132, 9.566], [7.587, 0.876, 9.566], [10.242, 2.847, 9.566], [-1.517, 4.818, 9.566], [13.277, 1.533, 9.566], [-4.173, 11.169, 7.037], [-3.793, 7.884, 7.037], [-1.138, 9.855, 7.037], [1.517, 11.826, 7.037], [-0.759, 6.57, 7.037], [1.897, 8.541, 7.037], [4.552, 10.512, 7.037], [-0.379, 3.285, 7.037], [2.276, 5.256, 7.037], [4.931, 7.227, 7.037], [7.587, 9.198, 7.037], [0.0, 0.0, 7.037], [2.655, 1.971, 7.037], [5.311, 3.942, 7.037], [7.966, 5.913, 7.037], [5.69, 0.657, 7.037], [8.345, 2.628, 7.037], [11.001, 4.599, 7.037], [11.38, 1.314, 7.037]]}}], "notes_on_the_results": {"notes": ["in the slab's own method the sheet's conduction edge lies at −0.69 eV from the Fermi level, so with 0.1 eV of smearing electrons enter that band and hold the Fermi level there; the electron barrier uses HSE06's edge with its spin–orbit shift, which lies at +0.26 eV from that one", "a bond in the sheet has changed by over 10%, so the barriers only say where the free sheet's edges would lie"]}, "run_times": ["starting structure from the learned potential PET-MAD, 2 runs (172 to 191 atoms): 113 to 115 s each on 16 vCPUs (AMD EPYC).", "r²SCAN+rVV10 relaxation in our DFT code, 2 runs (172 to 191 atoms): 1,042 to 1,963 s each on 60 vCPUs (AMD EPYC).", "r²SCAN+rVV10 single point in our DFT code, 2 runs (172 to 191 atoms): 352 to 443 s each on 60 vCPUs (AMD EPYC, Intel Xeon).", "r²SCAN+rVV10 single points on the whole and its two parts in our DFT code, 2 runs (172 to 191 atoms): 424 to 534 s each on 60 vCPUs (AMD EPYC)."]}